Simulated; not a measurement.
{"property": "binding of a point defect to a dislocation", "host": "Si", "host_structure": "diamond-cubic", "dislocation": "30° Shockley partial", "burgers_vector": "1/6⟨112⟩, 2.22 Å long", "line": "⟨110⟩", "glide_plane": "{111}", "form": "glide set, with its core atoms paired along the line", "defect": "N in place of Si", "series": ["Substitutes for Si, and its vacancy, at the 30° Shockley partial in Si, by defect", "N in place of Si at the dislocations of Si, by dislocation", "Substitutional N at the 30° Shockley partial in diamond-cubic elements, by host"], "definition": "The defect's energy in the perfect crystal less that at its best place found at the core, each over the same cell without it, so that a positive value means attraction. The defect is defined by the atoms added and removed, and may take any shape. The main value has the Fermi level at the middle of each method's own gap, and on each side the charge that HSE06 makes stable there, among those found. The cores' own bands keep their filling.", "cell": "A periodic cell of 576 atoms, 15.4 Å long along the line, has two straight dislocations of opposite sign, joined by a ribbon of intrinsic stacking fault. Each lies 18 Å from the nearest other, and the cell was strained to cancel its mean stress, except along the line. One dislocation takes the defect.", "method": "Plane-wave PAW DFT in our DFT code, at 0 K, with no vibrations or spin–orbit coupling. Every run has a cutoff of 330 eV (the middle of its fade, and below the program's default for many elements) and Gaussian smearing of 0.01 eV. r²SCAN relaxed the structures, at its own lattice. The values in HSE06 and a dielectric-dependent r²SCAN hybrid (8.5% exact exchange, which is 1/ε∞ in r²SCAN) are single points on those. Each supercell's energy follows our DFT code's search for lower electronic states, magnetic ones included. The reference is a perfect supercell of 576 atoms with the same length along the line. Forces are under 0.02 eV/Å, at the k-point (¼, ¼, ¼). Charged cells have Kumagai and Oba's correction, with r²SCAN's static permittivity (a mean of 11.7), and the two cells are aligned by the potential at the atoms farthest from the cores. A charge counts only where our own test finds its carriers bound to the defect, and not spread through the cell or along a core. A carrier that only a hybrid's own relaxation would trap is missed.", "search": "At the core the learned potential PET-MAD made 79 relaxations, from unlike sites and from random leaps. At each charge of the main search another learned potential relaxed 59 starts. DFT relaxed 11 structures: the lowest of those and some sites picked for their strain or bonding, and at other charges its own lowest. The perfect crystal was searched likewise, with 13 in DFT.", "known_errors": "This kind of calculation missed its small check against measurements. In Si, r²SCAN binds neutral O 44% and neutral B 90% more strongly than measured, and neutral Au 53% more weakly, though measurements average over sites. A weaker check of sites, mostly against images of nitride alloys, passed with 9 of 10: in eight cases in GaN, AlN and diamond (four from one experiment) r²SCAN puts the solute on the observed side of the core, as its size alone would, and in GaN it picks the dislocation that gathers more Al, but not the one that gathers more Mg. Binding energies in other hosts, and the charge levels, are unchecked. In 15 repeats, a cell with 1.8 times the atoms changed r²SCAN's binding by 0.025 eV (3%) on average, and by up to 0.08 eV (20%) for a charged dopant in GaAs. In 5, a longer line changed it by 0.016 eV (1%) on average. In 29 random cases, two searches from different seeds, one twice as wide and neither with exchanges of atoms, gave main values within 0.05 eV in 25. For a vacancy and an interstitial in SiC they differed by 0.6 and 0.7 eV (19 and 66%). In 6 cases the energy at some charge differed by over 0.1 eV, so the other charges and the levels are less sure. On 67 bindings in 14 semiconductors, r²SCAN in VASP differed by 0.024 eV (2%) on average, and at most by 0.18 eV (43%), for Cu in InP. That leaves out five in which VASP ended in another spin state, and those in which it gave no value. In 58 tests of r²SCAN, PBEsol and RPBE on small cells, these settings gave forces within 0.5% of those at 600 eV with the default cores.", "charge": {"at_the_core": 0, "in_the_perfect_crystal": 0}, "binding_energy_eV": {"r²SCAN": 1.27, "HSE06": 1.27, "dielectric-dependent r²SCAN hybrid": 1.3}, "agreement": "All find attraction. They span 0.03 eV, or 2% of their mean size.", "by_charge": {"+1": {"r²SCAN at the core": "3 Si at 1.82–1.83 Å, 0.0 μB", "r²SCAN in the perfect crystal": "4 Si at 2.02–2.03 Å, 0.0 μB", "binding_eV": {"r²SCAN": 1.25, "HSE06": 1.15}}, "0": {"r²SCAN at the core": "3 Si at 1.82 Å, 1.0 μB", "r²SCAN in the perfect crystal": "3 Si at 1.84 Å, 1.0 μB", "binding_eV": {"r²SCAN": 1.27, "HSE06": 1.27}}, "−1": {"r²SCAN at the core": "3 Si at 1.82 Å, 0.0 μB", "r²SCAN in the perfect crystal": "3 Si at 1.82–1.83 Å, 0.0 μB", "binding_eV": {"r²SCAN": 1.31, "HSE06": 1.34}}, "−3": {"r²SCAN at the core": "not calculated", "r²SCAN in the perfect crystal": "leaves electrons in a band"}}, "charge_levels": {"about": "Transitions between the charges that count, in eV above the perfect crystal's valence edge, so with no shallow, hydrogen-like ones. HSE06 has only the charges that r²SCAN makes stable, or nearly so, in or near its gap, at the core or in the crystal. The core's are given only within the window in which the clean core stays neutral, as judged by the clean array's bands and by opening a bond to trap two carriers.", "r²SCAN": {"crystal's_gap": 0.77, "in_the_perfect_crystal": {"+1/0": 0.14, "0/−1": 0.68}, "window": [0.14, 0.73], "at_the_core": {"0/−1": 0.64}, "binding_eV_with_the_Fermi_level_at_the_window's_ends": [1.26, 1.31]}, "HSE06": {"crystal's_gap": 1.15, "in_the_perfect_crystal": {"+1/0": 0.45, "0/−1": 0.94}, "window": [0.16, 1.11], "at_the_core": {"+1/0": 0.33, "0/−1": 0.86}, "binding_eV_with_the_Fermi_level_at_the_window's_ends": [1.15, 1.34]}}, "by_place": {"about": "r²SCAN's binding at each unlike place that it relaxed, with the charge +1 there and in the perfect crystal.", "columns": ["x from the core's middle (Å)", "y", "the clean site's volume (% over the crystal's)", "nearest atoms", "binding (eV)"], "rows": [[0.0, 0.8, 1.1, "3 Si at 1.82–1.83 Å", 1.25], [0.1, 0.8, 1.9, "3 Si at 1.82–1.83 Å", 1.24], [-1.0, 3.9, -5.0, "4 Si at 1.95–2.03 Å", 0.89], [0.3, 3.0, -0.3, "3 Si at 1.81–1.82 Å", 0.79], [-9.5, -8.8, 0.1, "4 Si at 2.02–2.04 Å", -0.01, "between the dislocations"], [-1.9, -0.1, 8.3, "4 Si at 2.01–2.07 Å", -0.38]]}, "structures_in_r²SCAN": {"about": "Of the main states. Atoms are given in Å from the guest, with z along the line, and at the core y normal to {111}. The crystal's nearest neighbours are 2.36 Å apart. A Löwdin charge depends on its basis, and suits only a comparison of the two places.", "clean_core": {"period_ang": 7.7, "in_7.70_ang_of_line": {"rings_of_3_4_5_or_7_atoms": {"5": 3}, "atoms_without_their_four_usual_neighbours": {}}, "shortest_and_longest_bonds_ang": {"Si–Si": [2.31, 2.46]}, "least_and_greatest_bond_angle_deg": [90, 126]}, "at_the_core": {"ang_from_the_core's_middle": 0.8, "side": "the extra half-plane's (compressed)", "clean_site's_Voronoi_volume_percent_over_the_crystal's": 1.9, "clean_site's_neighbours": {"Si": 4}, "electron's_potential_energy_at_the_clean_site_over_the_far_atoms'_eV": 0.03, "nearest_atoms": "3 Si at 1.82 Å", "ang_off_its_site": 0.69, "host_atoms_that_moved_over_0.3_bonds": 1, "Lowdin_charge_e": -0.88, "moment_added_to_the_cell_muB": 1.0, "guest's_Hirshfeld_moment_muB": 0.01, "atoms": ["N 0.00 0.00 0.00", "Si 1.59 -0.83 -0.32", "Si -1.60 -0.81 0.30", "Si 0.01 1.82 0.00", "Si -2.96 -0.21 -1.60", "Si 3.02 -0.20 1.51", "Si -1.03 2.83 -1.88", "Si 2.16 2.85 -0.16", "Si -1.05 2.84 1.92", "Si -1.66 -3.21 0.71", "Si 1.61 -3.25 -0.75", "Si 2.95 -0.23 -2.23", "Si -2.97 -0.23 2.22", "Si 1.99 -1.05 3.44", "Si 0.06 -0.05 4.16", "Si -1.91 -1.00 -3.58", "Si -3.24 2.12 -1.73"]}, "in_the_perfect_crystal": {"nearest_atoms": "3 Si at 1.84 Å", "ang_off_its_site": 0.58, "host_atoms_that_moved_over_0.3_bonds": 0, "Lowdin_charge_e": -0.86, "moment_added_to_the_cell_muB": 1.0, "guest's_Hirshfeld_moment_muB": 0.07, "relaxation_volume_from_the_cell's_pressure_ang3": -18.7, "atoms": ["N 0.00 0.00 0.00", "Si 1.11 -0.78 -1.25", "Si -1.64 -0.78 0.32", "Si 0.19 1.80 0.33", "Si 1.47 -1.04 2.55", "Si 0.24 -0.17 -3.36", "Si -0.85 2.92 -1.48", "Si -3.04 -0.17 -1.48", "Si -0.80 2.80 2.30", "Si -2.91 -0.18 2.30", "Si -1.84 -3.20 0.45", "Si 2.40 2.80 0.45", "Si 1.32 -3.20 -1.36", "Si 3.46 -0.18 -1.36", "Si -3.08 2.18 -1.50", "Si 0.25 2.18 -3.42", "Si -1.97 -0.96 -3.42"]}}, "run_times": ["r²SCAN relaxation of the host alone in the dipole's cell, with a search for lower electronic states, in our DFT code (576 atoms): 293 s on 32 vCPUs (AMD EPYC).", "a search of a defect's sites and shapes, with the learned potential PET-MAD, 2 runs (576 atoms): 281 to 470 s each on 16 vCPUs (AMD EPYC).", "r²SCAN relaxation of the defect in the dipole's cell, with a search for lower electronic states, in our DFT code, 8 runs (576 atoms): 522 to 1,631 s each on 32 vCPUs (AMD EPYC).", "relaxations with a learned potential, and not DFT, 8 runs (576 atoms): 5 to 18 s each on one shared H100.", "r²SCAN relaxation of the defect in the dipole's cell, with a search for lower electronic states, in our DFT code, 3 runs (576 atoms): 33 to 54 s each on one H100.", "r²SCAN relaxation of the host after the guest has left, in the dipole's cell, with a search for lower electronic states, in our DFT code, 3 runs (576 atoms): 28 to 31 s each on one H100.", "r²SCAN relaxation of the host after the guest has left, in the dipole's cell, with a search for lower electronic states, in our DFT code (576 atoms): 542 s on 32 vCPUs (AMD EPYC).", "HSE06 single point of the defect in the dipole's cell, with a search for lower electronic states, in our DFT code (576 atoms): 50 s on one H200.", "HSE06 single point of the host alone in the dipole's cell, with a search for lower electronic states, in our DFT code (576 atoms): 46 s on one H100.", "HSE06 single point of the defect in the dipole's cell, with a search for lower electronic states, in our DFT code, 2 runs (576 atoms): 50 to 54 s each on one H100.", "r²SCAN relaxation of carriers that the clean core traps, in the dipole's cell, with a search for lower electronic states, in our DFT code, 2 runs (576 atoms): 335 to 360 s each on 32 vCPUs (AMD EPYC).", "dielectric-dependent r²SCAN hybrid single point of the defect in the dipole's cell, with a search for lower electronic states, in our DFT code (576 atoms): 63 s on one H100.", "dielectric-dependent r²SCAN hybrid single point of the host alone in the dipole's cell, with a search for lower electronic states, in our DFT code (576 atoms): 57 s on one H200.", "r²SCAN relaxation of the host alone in the perfect supercell, with a search for lower electronic states, in our DFT code (576 atoms): 321 s on 32 vCPUs (AMD EPYC).", "r²SCAN relaxation of the defect in the perfect supercell, with a search for lower electronic states, in our DFT code, 9 runs (576 atoms): 474 to 1,678 s each on 32 vCPUs (AMD EPYC, Intel Xeon).", "r²SCAN relaxation of the defect in the perfect supercell, with a search for lower electronic states, in our DFT code, 4 runs (576 atoms): 26 to 46 s each on one H100.", "HSE06 single point of the defect in the perfect supercell, with a search for lower electronic states, in our DFT code, 2 runs (576 atoms): 45 to 51 s each on one H200.", "HSE06 single point of the host alone in the perfect supercell, with a search for lower electronic states, in our DFT code (576 atoms): 47 s on one H100.", "HSE06 single point of the defect in the perfect supercell, with a search for lower electronic states, in our DFT code (576 atoms): 56 s on one H100.", "dielectric-dependent r²SCAN hybrid single point of the defect in the perfect supercell, with a search for lower electronic states, in our DFT code (576 atoms): 64 s on one H100.", "dielectric-dependent r²SCAN hybrid single point of the host alone in the perfect supercell, with a search for lower electronic states, in our DFT code (576 atoms): 56 s on one H200."]}